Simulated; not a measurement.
{"material": "TiAl(101) on Ga-ended Ti₂GaC(0001) (211 MAX structure)", "family": "metal films on conducting carbides and nitrides", "design": {"metal": "TiAl(101)", "substrate": "Ti2GaC(0001):Ga"}, "interface": "TiAl(101) on Ga-ended Ti₂GaC(0001) (211 MAX structure)", "metal_structure": "L1₀", "model": "A clean film on a clean face, at 0 K. It is strained to a common cell with at least six of its atoms to a layer, and never to a smaller one or a multiple of that, even where the two lattices match, so it usually meets the face at many different sites. The work of adhesion is the work to part them, or twice the metal's surface energy if that is less. The contact angle follows from it by the Young–Dupré equation.", "method": "r²SCAN+rVV10 with PAW at 450 eV, in the DFT code. The learned potential PET-MAD searched for the face's reconstruction and the film's placing, and DFT relaxed the lowest that it found, with the ceramic's lower half held and the film's outer layers rigid. There is no dipole correction. Each material's crystal and surface energy, and an insulator's band edges, were calculated once beforehand, and aren't among this design's timed runs.", "check_against_measurements": {"summary": "The work of adhesion was compared with published wetting, mostly read at second hand (Samsonov 1980, Xiao 1996, Nicholas 1998, Frage 2002, and others). Nearly all is of liquid drops, whose works were divided by 0.78, the median ratio of the liquids' measured tensions to the calculated surface energies. Only six pairs on these crystals were scored, too few for a verdict. Changes between Ag, Cu, Co and Ni on TiN were 0.89 J/m² off, against 1.68 for predicting none. The one change of substrate was 2.7 J/m² off, against a single doubtful angle for Co on ZrN, so the least change is supported only for a change of metal. On TiN and TiC, Ag, Cu, Co and Sn came out 0.5 to 1.2 J/m² too high. Pairs that reacted in the laboratory or were disputed were left out, though some are allowed here, such as Co on TiC. The angle was not scored, and the height is unchecked. Those six are all on the rock salt structure. Two that were found later, Cu on Mo₂C and Ag on Ti₂SnC, were missed by 0.1 and 0.2 J/m². The second was calculated to wet fully, so its value is just twice silver's surface energy. The other structures are unchecked, as are films of Sb, Bi and compounds.", "properties": {"work of adhesion": {"bar": "missed, with an error in a change of 1.30 J/m² where at most 0.45 was allowed, on 4 independent changes where 8 were needed", "least_change_taken_as_resolved": "1.5 J/m²"}}}, "warnings": ["This face's ending names its highest atoms, or an ionic crystal's highest cation, which needn't make up its whole outer plane.", "The film is perfectly ordered, and none of its elements is let gather at a face. Its contact angle is only formal."], "work_of_adhesion_J_per_m2": 3.29, "work_to_part_J_per_m2": 3.29, "work_to_part_before_sides_relax_J_per_m2": 3.52, "work_to_part_by_PET_MAD_J_per_m2": 2.91, "given_back_as_sides_relax_J_per_m2": {"film": 0.1, "ceramic": 0.13}, "contact_angle_degrees": 53, "metal_surface_energy_J_per_m2": 2.05, "ceramic_surface_energy_mean_of_both_faces_J_per_m2": 2.48, "first_layer_above_highest_ceramic_atom_angstrom": 2.26, "first_layer_to_nearest_ceramic_atom": {"Al–Ti": {"least_angstrom": 4.58, "mean_angstrom": 4.68, "film_atoms": 6, "film_atoms_near_the_least": 6, "near_means_within_angstrom": 0.35}, "Al–C": {"least_angstrom": 5.65, "mean_angstrom": 5.76, "film_atoms": 6, "film_atoms_near_the_least": 6, "near_means_within_angstrom": 0.35}, "Al–Ga": {"least_angstrom": 2.53, "mean_angstrom": 2.58, "film_atoms": 6, "film_atoms_near_the_least": 6, "near_means_within_angstrom": 0.35}, "Ti–Ti": {"least_angstrom": 4.43, "mean_angstrom": 4.51, "film_atoms": 6, "film_atoms_near_the_least": 6, "near_means_within_angstrom": 0.35}, "Ti–C": {"least_angstrom": 5.58, "mean_angstrom": 5.67, "film_atoms": 6, "film_atoms_near_the_least": 6, "near_means_within_angstrom": 0.35}, "Ti–Ga": {"least_angstrom": 2.65, "mean_angstrom": 2.7, "film_atoms": 6, "film_atoms_near_the_least": 6, "near_means_within_angstrom": 0.35}}, "in_the_top_angstrom_of_a_cell_of_the_bare_face": "1 Ga", "area_angstrom2": 81.2, "film_principal_strains": [0.0343, -0.0553], "angle_as_laid_between_film_shortest_in_plane_bond_and_face_shortest_repeat_degrees": 30.0, "k_mesh": [5, 2, 1], "crystals": ["Ti₂GaC is indexed in P63/mmc, with a = 3.061 Å, c = 13.313 Å, as DFT relaxed it. It started from the Materials Project's entry mp-12537, which PET-MAD relaxed first.", "TiAl is indexed in P4/mmm, with a = 2.806 Å, c = 4.057 Å, as DFT relaxed it. It started from the Materials Project's entry mp-1953, which PET-MAD relaxed first."], "structure_relaxed_by_PET_MAD": {"cell_angstrom": [[0.0, 5.302, 0.0], [-15.306, 0.0, 0.0], [0.0, 0.0, 31.394]], "elements": ["Ti", "Ti", "Ti", "Ti", "Ti", "Ti", "Ti", "Ti", "Ti", "Ti", "C", "C", "C", "C", "C", "C", "C", "C", "C", "C", "Ti", "Ti", "Ti", "Ti", "Ti", "Ti", "Ti", "Ti", "Ti", "Ti", "Ga", "Ga", "Ga", "Ga", "Ga", "Ga", "Ga", "Ga", "Ga", "Ga", "Ti", "Ti", "Ti", "Ti", "Ti", "Ti", "Ti", "Ti", "Ti", "Ti", "C", "C", "C", "C", "C", "C", "C", "C", "C", "C", "Ti", "Ti", "Ti", "Ti", "Ti", "Ti", "Ti", "Ti", "Ti", "Ti", "Ga", "Ga", "Ga", "Ga", "Ga", "Ga", "Ga", "Ga", "Ga", "Ga", "Ti", "Ti", "Ti", "Ti", "Ti", "Ti", "Al", "Al", "Al", "Al", "Al", "Al", "Ti", "Ti", "Ti", "Ti", "Ti", "Ti", "Al", "Al", "Al", "Al", "Al", "Al", "Ti", "Ti", "Ti", "Ti", "Ti", "Ti", "Al", "Al", "Al", "Al", "Al", "Al", "Ti", "Ti", "Ti", "Ti", "Ti", "Ti", "Al", "Al", "Al", "Al", "Al", "Al"], "positions_angstrom": [[-10.715, 0.883, 5.5], [-12.245, 3.534, 5.5], [-7.654, 0.883, 5.5], [-9.184, 3.534, 5.5], [-4.592, 0.883, 5.5], [-6.123, 3.534, 5.5], [-1.531, 0.883, 5.5], [-3.062, 3.534, 5.5], [-13.776, 0.883, 5.5], [-0.001, 3.534, 5.5], [-12.246, 5.302, 6.615], [-13.776, 2.651, 6.615], [-9.185, 5.302, 6.615], [-10.715, 2.651, 6.615], [-6.124, 5.302, 6.615], [-7.654, 2.651, 6.615], [-3.062, 5.302, 6.615], [-4.593, 2.651, 6.615], [-0.001, 5.302, 6.615], [-1.532, 2.651, 6.615], [-12.246, 1.767, 7.781], [-13.776, 4.418, 7.781], [-9.185, 1.767, 7.781], [-10.715, 4.418, 7.781], [-6.124, 1.767, 7.781], [-7.654, 4.418, 7.781], [-3.062, 1.767, 7.781], [-4.593, 4.418, 7.781], [-0.001, 1.767, 7.781], [-1.532, 4.418, 7.781], [-10.714, 0.884, 9.956], [-12.245, 3.535, 9.956], [-7.653, 0.884, 9.956], [-9.184, 3.535, 9.956], [-4.592, 0.884, 9.956], [-6.122, 3.535, 9.956], [-1.531, 0.884, 9.956], [-3.061, 3.535, 9.956], [-13.775, 0.884, 9.956], [0.0, 3.535, 9.956], [-12.246, 1.77, 12.149], [-13.771, 4.415, 12.142], [-9.185, 1.765, 12.147], [-10.711, 4.421, 12.149], [-6.127, 1.764, 12.14], [-7.653, 4.423, 12.148], [-3.054, 1.764, 12.13], [-4.598, 4.416, 12.13], [0.002, 1.77, 12.142], [-1.526, 4.414, 12.138], [-12.242, 5.297, 13.292], [-13.776, 2.659, 13.293], [-9.18, 5.311, 13.296], [-10.718, 2.649, 13.293], [-6.121, 5.304, 13.296], [-7.648, 2.642, 13.288], [-3.052, 5.294, 13.266], [-4.598, 2.644, 13.264], [-0.002, 5.293, 13.279], [-1.532, 2.65, 13.291], [-10.725, 0.886, 14.448], [-12.236, 3.539, 14.455], [-7.651, 0.886, 14.458], [-9.174, 3.524, 14.412], [-4.56, 0.872, 14.405], [-6.126, 3.533, 14.437], [-1.519, 0.881, 14.438], [-3.092, 3.523, 14.41], [-13.786, 0.871, 14.409], [-15.309, 3.533, 14.439], [-12.553, 1.818, 16.658], [-13.782, 4.528, 16.6], [-9.278, 1.88, 16.603], [-10.412, 4.49, 16.647], [-5.616, 1.904, 16.657], [-7.75, 4.396, 16.644], [-2.874, 1.874, 16.61], [-4.761, 4.521, 16.589], [0.1, 1.766, 16.628], [-2.043, 4.563, 16.669], [-19.17, 5.887, 18.825], [-14.005, 5.865, 18.919], [-24.232, 5.83, 18.892], [-19.129, 8.523, 18.826], [-14.015, 8.486, 18.896], [-24.25, 8.523, 18.915], [-16.572, 7.184, 18.934], [-11.434, 7.178, 18.981], [-21.727, 7.184, 19.066], [-16.552, 4.535, 19.07], [-11.503, 4.527, 18.991], [-21.673, 4.531, 18.931], [-15.59, 5.866, 21.264], [-10.491, 5.853, 21.252], [-20.688, 5.855, 21.253], [-15.588, 8.506, 21.258], [-10.496, 8.508, 21.263], [-20.685, 8.51, 21.246], [-18.154, 7.188, 21.215], [-13.042, 7.183, 21.245], [-23.269, 7.181, 21.264], [-18.156, 4.538, 21.226], [-13.058, 4.53, 21.255], [-23.248, 4.531, 21.242], [-17.201, 5.859, 23.586], [-12.099, 5.859, 23.586], [-22.303, 5.859, 23.586], [-17.201, 8.51, 23.586], [-12.099, 8.51, 23.586], [-22.303, 8.51, 23.586], [-19.752, 7.184, 23.586], [-14.65, 7.184, 23.586], [-24.854, 7.184, 23.586], [-19.752, 4.533, 23.586], [-14.65, 4.533, 23.586], [-24.854, 4.533, 23.586], [-18.852, 5.859, 25.894], [-13.75, 5.859, 25.894], [-23.954, 5.859, 25.894], [-18.852, 8.51, 25.894], [-13.75, 8.51, 25.894], [-23.954, 8.51, 25.894], [-16.301, 7.184, 25.894], [-11.199, 7.184, 25.894], [-21.403, 7.184, 25.894], [-16.301, 4.533, 25.894], [-11.199, 4.533, 25.894], [-21.403, 4.533, 25.894]]}, "structure_relaxed_by_DFT": {"cell_angstrom": [[0.0, 5.302, 0.0], [-15.306, 0.0, 0.0], [0.0, 0.0, 31.394]], "elements": ["Ti", "Ti", "Ti", "Ti", "Ti", "Ti", "Ti", "Ti", "Ti", "Ti", "C", "C", "C", "C", "C", "C", "C", "C", "C", "C", "Ti", "Ti", "Ti", "Ti", "Ti", "Ti", "Ti", "Ti", "Ti", "Ti", "Ga", "Ga", "Ga", "Ga", "Ga", "Ga", "Ga", "Ga", "Ga", "Ga", "Ti", "Ti", "Ti", "Ti", "Ti", "Ti", "Ti", "Ti", "Ti", "Ti", "C", "C", "C", "C", "C", "C", "C", "C", "C", "C", "Ti", "Ti", "Ti", "Ti", "Ti", "Ti", "Ti", "Ti", "Ti", "Ti", "Ga", "Ga", "Ga", "Ga", "Ga", "Ga", "Ga", "Ga", "Ga", "Ga", "Ti", "Ti", "Ti", "Ti", "Ti", "Ti", "Al", "Al", "Al", "Al", "Al", "Al", "Ti", "Ti", "Ti", "Ti", "Ti", "Ti", "Al", "Al", "Al", "Al", "Al", "Al", "Ti", "Ti", "Ti", "Ti", "Ti", "Ti", "Al", "Al", "Al", "Al", "Al", "Al", "Ti", "Ti", "Ti", "Ti", "Ti", "Ti", "Al", "Al", "Al", "Al", "Al", "Al"], "positions_angstrom": [[-10.715, 0.883, 5.5], [-12.245, 3.534, 5.5], [-7.654, 0.883, 5.5], [-9.184, 3.534, 5.5], [-4.592, 0.883, 5.5], [-6.123, 3.534, 5.5], [-1.531, 0.883, 5.5], [-3.062, 3.534, 5.5], [-13.776, 0.883, 5.5], [-0.001, 3.534, 5.5], [-12.246, 5.302, 6.615], [-13.776, 2.651, 6.615], [-9.185, 5.302, 6.615], [-10.715, 2.651, 6.615], [-6.124, 5.302, 6.615], [-7.654, 2.651, 6.615], [-3.062, 5.302, 6.615], [-4.593, 2.651, 6.615], [-0.001, 5.302, 6.615], [-1.532, 2.651, 6.615], [-12.246, 1.767, 7.781], [-13.776, 4.418, 7.781], [-9.185, 1.767, 7.781], [-10.715, 4.418, 7.781], [-6.124, 1.767, 7.781], [-7.654, 4.418, 7.781], [-3.062, 1.767, 7.781], [-4.593, 4.418, 7.781], [-0.001, 1.767, 7.781], [-1.532, 4.418, 7.781], [-10.714, 0.884, 9.956], [-12.245, 3.535, 9.956], [-7.653, 0.884, 9.956], [-9.184, 3.535, 9.956], [-4.592, 0.884, 9.956], [-6.122, 3.535, 9.956], [-1.531, 0.884, 9.956], [-3.061, 3.535, 9.956], [-13.775, 0.884, 9.956], [0.0, 3.535, 9.956], [-12.245, 1.768, 12.152], [-13.77, 4.407, 12.145], [-9.182, 1.756, 12.149], [-10.709, 4.419, 12.154], [-6.129, 1.756, 12.146], [-7.651, 4.417, 12.152], [-3.051, 1.759, 12.131], [-4.596, 4.412, 12.131], [0.003, 1.766, 12.147], [-1.523, 4.406, 12.144], [-12.241, 5.294, 13.288], [-13.777, 2.656, 13.302], [-9.175, 5.308, 13.305], [-10.715, 2.647, 13.29], [-6.122, 5.302, 13.296], [-7.649, 2.633, 13.289], [-3.05, 5.286, 13.264], [-4.595, 2.637, 13.257], [0.003, 5.284, 13.28], [-1.528, 2.648, 13.293], [-10.728, 0.889, 14.445], [-12.232, 3.54, 14.451], [-7.648, 0.882, 14.476], [-9.171, 3.516, 14.412], [-4.551, 0.868, 14.406], [-6.123, 3.53, 14.426], [-1.512, 0.876, 14.427], [-3.097, 3.513, 14.417], [-13.78, 0.864, 14.409], [-15.311, 3.532, 14.458], [-12.513, 1.778, 16.628], [-13.752, 4.523, 16.594], [-9.312, 1.878, 16.594], [-10.384, 4.496, 16.629], [-5.5, 1.966, 16.635], [-7.704, 4.274, 16.619], [-2.79, 1.892, 16.586], [-4.818, 4.565, 16.569], [0.102, 1.674, 16.611], [-2.102, 4.582, 16.632], [-19.179, 5.93, 18.792], [-13.975, 5.88, 18.906], [-24.217, 5.842, 18.856], [-19.094, 8.566, 18.782], [-13.991, 8.498, 18.87], [-24.252, 8.533, 18.903], [-16.541, 7.21, 18.886], [-11.411, 7.193, 18.934], [-21.723, 7.2, 19.002], [-16.516, 4.562, 19.002], [-11.489, 4.54, 18.938], [-21.655, 4.55, 18.888], [-15.602, 5.882, 21.222], [-10.5, 5.862, 21.206], [-20.688, 5.866, 21.224], [-15.598, 8.527, 21.216], [-10.503, 8.519, 21.233], [-20.696, 8.517, 21.194], [-18.157, 7.204, 21.166], [-13.049, 7.193, 21.209], [-23.268, 7.189, 21.213], [-18.158, 4.552, 21.175], [-13.058, 4.542, 21.212], [-23.255, 4.54, 21.199], [-17.218, 5.865, 23.53], [-12.116, 5.865, 23.53], [-22.32, 5.865, 23.53], [-17.218, 8.516, 23.53], [-12.116, 8.516, 23.53], [-22.32, 8.516, 23.53], [-19.768, 7.19, 23.53], [-14.666, 7.19, 23.53], [-24.87, 7.19, 23.53], [-19.768, 4.539, 23.53], [-14.666, 4.539, 23.53], [-24.87, 4.539, 23.53], [-18.868, 5.865, 25.838], [-13.767, 5.865, 25.838], [-23.97, 5.865, 25.838], [-18.868, 8.516, 25.838], [-13.767, 8.516, 25.838], [-23.97, 8.516, 25.838], [-16.317, 7.19, 25.838], [-11.216, 7.19, 25.838], [-21.42, 7.19, 25.838], [-16.317, 4.539, 25.838], [-11.216, 4.539, 25.838], [-21.42, 4.539, 25.838]]}, "run_times": ["search of a film's placings with PET-MAD (128 atoms): 148 s on 16 vCPUs (AMD EPYC).", "r²SCAN+rVV10 relaxation of a slab, 5 runs (48 to 128 atoms): 31 to 752 s each on 16 vCPUs (AMD EPYC, Intel Xeon)."]}